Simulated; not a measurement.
{"formula": "YCo3B2", "space_group": "P6/mmm", "property": "relaxed structure and ground state", "method": {"name": "revPBE", "program": "dft", "in_general": "The crystal is relaxed with density functional theory in a plane-wave PAW code, using revPBE, a GGA functional, with spin. DFT starts from a learned potential's guess (PET-MAD or PET-OMat) where that lies near the starting structure, and from the starting structure too where the guess goes far. A few collinear magnetic orders are tried wherever a moment survives, and the relaxation keeps the starting symmetry unless such an order lowers it. All this is at 0 K, for perfectly ordered crystals, without zero-point energy, spin–orbit coupling, a Hubbard U or long-range dispersion forces."}, "values": {"volume_Å3_per_atom": 11.06, "density_g_per_cm3": 7.19, "formation_energy_eV_per_atom": -0.466, "band_gap_eV": 0.0, "magnetic_order": "none"}, "structure": {"cell": {"a": 5.031, "c": 3.026}, "sites": [["Y", "1a", 0, 0, 0], ["Co", "3g", 0.5, 0, 0.5], ["B", "2c", "1/3", "2/3", 0]], "relaxed_in": "revPBE", "starting_structure": "a measured one from the Crystallography Open Database", "before_relaxation": {"space_group": "P6/mmm", "cell": {"a": 5.051, "c": 3.035}, "sites": [["Y", "1a", 0, 0, 0], ["Co", "3g", 0.5, 0, 0.5], ["B", "2c", "1/3", "2/3", 0]]}}, "measured": ["Measured at an unlisted temperature: a = 5.051 Å and c = 3.035 Å (Ido et al., Journal of Applied Physics, 1994; COD 1510628). The relaxed volume is 1.1% smaller."], "notes_on_the_results": {"notes": ["Relaxed YCo₃B₂: space group P6/mmm, 6 atoms in the primitive cell, 11.06 Å³ per atom, 7.19 g/cm³", "Neighbours: Y has 6 B at 2.90 Å, 12 Co at 2.94 Å and 2 Y at 3.03 Å. Co has 4 B at 2.10 Å, 4 Co at 2.52 Å and 4 Y at 2.94 Å. B has 6 Co at 2.10 Å and 3 Y at 2.90 Å [BCo₆Y₃ tricapped trigonal prism].", "Formation energy: −0.466 eV per atom, from hcp Y (space group P6_3/mmc), ferromagnetic hcp Co (space group P6_3/mmc) and α-rhombohedral B (space group R-3m).", "Magnetism: no moments. No lower state came from starting with parallel or opposed spins.", "Band gap (revPBE): none, so it is a metal. The density of states at the Fermi level, averaged over about 0.1 eV, is 0.53 per eV per atom."]}, "run_times": {"this_calculation": ["revPBE single point, 12 runs: from 4 s (6 atoms, 588 k-points, light settings) to 65 s (12 atoms, 288 k-points, spin-polarised, light settings) on 4 vCPUs, summing to 2.9 min.", "revPBE relaxation, 2 runs (6 atoms): 7 s (768 k-points, 6 steps) and 19 s (1,600 k-points, 4 steps) on 4 vCPUs.", "revPBE single point with band energies (6 atoms, 832 k-points, bands at 272 k-points): 6 s on 4 vCPUs (AMD EPYC).", "Together these used 14 vCPU-minutes."]}}